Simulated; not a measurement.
{"formula": "CsH", "space_group": "Fm-3m", "property": "relaxed structure and formation energy", "method": {"name": "r²SCAN+rVV10", "program": "dft", "known_error": "On compounds with a large volume per atom in our tests, it missed measured formation enthalpies by 0.06 eV per atom and volumes by 1.7% on average. Its competing phases and elements may have used one too. Put on one zero, their energies agreed within 0.13 meV per atom in nine of ten, but about one magnetic run in fifty ended in another state."}, "notes": ["A learned potential took the relaxation's first steps, and DFT finished it. No distortion of lower symmetry was looked for, except any that an order of spins or orbitals brings, so the crystal may be unstable against one.", "The hull is built from a list of measured and predicted phases of these elements, in the same method. Most of those were relaxed by a learned potential and then loosely by DFT, which in a few left the potential's cell as it was.", "The formation energy leaves out zero-point energy, which matters with so much hydrogen.", "The formation energy is relative to bcc Cs and H₂ molecules.", "A real form can lie above another if it is made at high pressure or temperature. DFT can also misrank two forms, as r²SCAN puts rutile above anatase, and hcp Co above bcc.", "The gap in r²SCAN+rVV10 is typically 20 to 30% too narrow, by our tests."], "values": {"formation_energy_eV_per_atom": -0.294, "energy_above_hull_meV_per_atom": 6, "cohesive_energy_eV_per_atom": 1.85, "band_gap_eV": 2.55, "gap_is_direct": true, "least_direct_gap_eV": 2.55, "density_g_per_cm3": 3.58, "volume_Å3_per_atom": 31.08, "magnetic_order": "none", "dimensions_of_bonding": 3, "is_polar": false, "nearest_neighbours_Å": {"Cs–H": 3.14}, "neighbours": {"Cs": "6 H at 3.14 Å [CsH₆ octahedron]", "H": "6 Cs at 3.14 Å"}, "lowest_mixture_of_other_formulas": [{"formula": "Cs6H5", "space_group": "C2/m", "share_of_atoms": 0.917, "formation_energy_eV_per_atom": -0.24, "structure_is_from": "Alexandria"}, {"formula": "H2", "space_group": "I4/mmm", "share_of_atoms": 0.083, "formation_energy_eV_per_atom": -0.004, "structure_is_from": "the Materials Project"}], "energy_above_that_mixture_meV_per_atom": -73}, "measured": ["Measured at an unlisted temperature: a = 6.376 Å (Wyckoff, Crystal Structures, volume 1, 1963; COD 9008622). The relaxed volume is 4.1% smaller.", "The measured enthalpy of formation is −0.281 eV per atom, at 298 K, from a table of recommended values, taken here to be of the form with space group Fm-3m (assessed by Wagman et al., NBS Technical Note 270-8, 1981).", "The measured bulk modulus is 8 ± 0.7 GPa, from its volume under pressure (quoted by Kuzovnikov et al., Angewandte Chemie International Edition, 2026).", "A measured enthalpy of formation is usually for about 298 K, and from the elements in their standard states. It includes zero-point motion and the heat that the compound and its elements take up from 0 K, which a calculated formation energy leaves out.", "Measured: band gap 4.4 eV (at zero pressure).", "Measured: cohesive energy 82 kcal/mol (atomization energy per formula unit).", "Measured: cohesive energy 82.7 kcal/mol (298 K).", "Measured: cohesive energy 82 kcal/mol.", "Measured: density 3.41 g/cm³ (cubic).", "Measured: density 3.42 g/cm³ (rock salt, direct determination).", "Measured: density 3.42 g/cm³ (cubic, 298 K).", "Measured: formation enthalpy -54.19 kJ/mol (powder, 298.15 K, National Bureau of Standards evaluation of thermochemical measurements).", "Measured: formation enthalpy -54.2 kJ/mol (at 298 K, from a table of recommended values).", "Measured: formation enthalpy -13 kcal/mol.", "Measured: volume 32.40 Å³/atom (diffraction)."], "structure": {"cell": {"a": 6.288}, "sites": [["Cs", "4a", 0, 0, 0], ["H", "4b", 0.5, 0.5, 0.5]], "relaxed_in": "r²SCAN+rVV10", "before_relaxation": {"source": "a measured one from the Crystallography Open Database", "space_group": "Fm-3m", "cell": {"a": 6.376}, "sites": [["Cs", "4a", 0, 0, 0], ["H", "4b", 0.5, 0.5, 0.5]]}}, "notes_on_the_results": {"notes": ["The crystal lies 6 meV per atom above another structure of this formula, one from the Materials Project in space group Pm-3m. That structure has a formation energy of −0.300 eV per atom and 26.6 Å³ per atom, and is listed with 2 atoms in its primitive cell. On its own mesh of k-points, that structure's gap is 3.1 eV in r²SCAN+rVV10. The Materials Project or the COD lists a sample in that space group.", "The relaxed crystal is itself among the listed phases, one from the Materials Project, and the Materials Project or the COD lists a sample in its space group.", "No moments survive from a start with parallel spins.", "The band gap is direct, at L."]}, "run_times": {"relaxation_and_ground_state": ["r²SCAN+rVV10 single point, 2 runs (2 atoms): 5 s (5×5×5 k-mesh, spin-polarised) and 6 s (9×9×9 k-mesh) on 4 vCPUs (AMD EPYC).", "r²SCAN+rVV10 relaxation (2 atoms, 5×5×5 k-mesh, 4 steps): 7 s on 4 vCPUs (AMD EPYC).", "r²SCAN+rVV10 single point with band energies, 3 runs (2 atoms, 5×5×5 k-mesh): from 4 s (bands at 7 k-points) to 6 s (bands at 48 k-points) on 4 vCPUs (AMD EPYC), summing to 15 s.", "Together these used 2.2 vCPU-minutes."]}}